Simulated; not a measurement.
{"formula": "Cs2Mn(AsO4)(CO3)", "space_group": "P2_1/m", "property": "Bader charges", "method": {"name": "r²SCAN+U (U = 1.7 eV on Mn), with Bader's analysis of the density", "program": "our DFT code", "known_error": "In our tests on over 100 crystals, our DFT code's and VASP's mean charges of an element differed by 0.01 e in the median, and by about 0.3 e at most, in perchlorates, where our DFT code's match a calculation with all the electrons."}, "notes": ["Sites are numbered by element in the order of the structure's list, and are given only where an element's atoms differ by 0.05 e or more.", "A Bader charge is not an oxidation state: in a salt it's usually smaller, and in an alloy it also counts how the atoms share the space.", "Our own script averages the atoms' charges, and gives any maximum of the density on a bond between two like atoms of a non-metal or metalloid to those atoms.", "The remaining notes are on the crystal's structure and ground state.", "In our tests on oxides, the gap in r²SCAN with a U missed measured ones by 0.5 eV on average, and was about as often too wide as too narrow.", "r²SCAN+U can choose the wrong magnetic order, or give one to a crystal that really has none."], "structure": {"cell": {"a": 5.572, "b": 8.098, "c": 10.15, "beta": 93.2}, "sites": [["Cs", "4f", 0.2642, 0.0307, 0.2851], ["Mn", "2e", 0.2031, 0.25, 0.881], ["C", "2e", 0.2821, 0.25, 0.6521], ["As", "2e", 0.7203, 0.25, 0.0767], ["O", "2e", 0.0657, 0.25, 0.6954], ["O", "2e", 0.3336, 0.25, 0.5358], ["O", "2e", 0.4129, 0.25, 0.0323], ["O", "2e", 0.4437, 0.25, 0.7521], ["O", "2e", 0.884, 0.25, 0.9379], ["O", "4f", 0.228, 0.5746, 0.8392]], "relaxed_in": "r²SCAN+U (U = 1.7 eV on Mn)", "starting_structure": "a calculated one from the Open Quantum Materials Database"}, "values": {"mean_charges_e": {"Cs": 0.9, "Mn": 1.84, "C": 2.35, "As": 2.78, "O": -1.25}, "charges_of_unlike_sites_e": {"O1": -1.23, "O2": -1.31, "O3": -1.24, "O4": -1.21, "O5": -1.25, "O6": -1.26}, "mean_basin_volumes_Å3": {"Cs": 34.4, "Mn": 9.8, "C": 3.4, "As": 8.4, "O": 17.1}}, "ground_state": {"method": "r²SCAN+U", "program": "our DFT code", "energy_above_hull_meV_per_atom": 34, "magnetic_order": "antiferromagnetic"}, "notes_on_the_results": {"notes": ["The basins leave out 8% of the cell, where the density is under 0.001 electrons per bohr³."]}, "run_times": {"this_property": ["Our DFT code, r²SCAN+U single point with Bader charges (48 atoms, 48 k-points, spin-polarised): 3.6 min on 16 vCPUs (Intel Xeon)."]}}